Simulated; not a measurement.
{"formula": "BaLa4Se5", "space_group": "C2/m", "property": "orbital make-up of the electronic states", "method": {"name": "r²SCAN+rVV10, with Löwdin's projections of the states", "program": "our DFT code", "known_error": "In our tests on 61 crystals, our DFT code and VASP agreed within 0.05 eV on a centre and 1 point on a share nine times in ten, but another choice of orbitals often changes a share by 10 to 60% of itself, and typically moves a centre by 0.1 eV, or by 0.3 for an early metal's d and 0.7 for a metal's p."}, "notes": ["Our DFT code projects the states on free atoms' orbitals, made orthogonal by Löwdin's method, and our own script averages over energy, so counts and shares are approximate.", "A shell's centre is the mean energy of the middle 80% of its filled states, over all its element's atoms, and its marks are the means around their 10% and 90% points. Its count includes its share of the bonds, so a formally empty shell has one too.", "Energies are from the Fermi level, and states are counted down to −12 eV, or −17 for Ba 5p, La 5d and Se 4p. A shell may have gaps between its marks, so its centre is a mean and needn't be a level. Weight in a distant band can pull a mark far out, and the centre too.", "Densities of states are of both spins, and are converged to about 5%, except beside narrow peaks and in dips. Those at the Fermi level are averaged over about 0.1 eV, so beside a steep edge they take in its tail.", "The rest of the states lies in shells that aren't named, such as most elements' outer s, or in no orbital, as between the atoms. Most metals' empty p shells aren't projected on, so their neighbours' counts and shares take in part of that weight.", "The empty d shell of Ba is projected on for the shares, and not for the counts.", "The d shells of Ba and La are wide enough to take in part of the neighbours' states, so their weight in the filled states and at the Fermi level can be too high.", "The f shell of La is empty in the free atom, so its count is mixed in from other states, and its weight in the filled states and at the Fermi level depends much on the projection.", "These states are calculated without spin–orbit coupling, which would split Ba 5p and Se 4p."], "values": {"filled_shells": {"Ba 5p": {"electrons_per_atom": 6.0, "centre_eV": -14.14, "lower_mark_eV": -15.0, "upper_mark_eV": -12.9}, "La 5d": {"electrons_per_atom": 2.1, "centre_eV": null, "lower_mark_eV": null, "upper_mark_eV": -0.3}, "La 4f": {"electrons_per_atom": 0.2, "centre_eV": -2.39, "lower_mark_eV": -4.6, "upper_mark_eV": -0.1}, "Se 4p": {"electrons_per_atom": 4.6, "centre_eV": -4.28, "lower_mark_eV": -5.2, "upper_mark_eV": -3.6}}, "states_at_the_fermi_level_per_eV_per_atom": 0.53, "mean_states_per_eV_per_atom_in_ranges_from_the_fermi_level": {"−1.5 to 0 eV": 0.27, "−0.3 to 0 eV": 0.44, "0 to 0.3 eV": 0.61, "0 to 1.5 eV": 1.63}, "shares_at_the_fermi_level_percent": {"La 5d": 65, "La 4f": 15, "Ba 5d": 9, "Se 4p": 6, "the rest": 5}, "states_at_the_fermi_level_per_eV_per_atom_of_its_element": {"Ba 5d": 0.48, "La 5d": 0.86, "La 4f": 0.21, "Se 4p": 0.059}}, "structure": {"cell": {"a": 14.492, "b": 4.352, "c": 10.692, "beta": 119.53}, "sites": [["Ba", "2a", 0, 0, 0], ["La", "4i", 0.1996, 0, 0.7899], ["La", "4i", 0.4037, 0, 0.5992], ["Se", "2c", 0, 0, 0.5], ["Se", "4i", 0.202, 0, 0.3101], ["Se", "4i", 0.3902, 0, 0.1031]], "relaxed_in": "r²SCAN+rVV10", "starting_structure": "a calculated one from the Alexandria database"}, "ground_state": {"method": "r²SCAN+rVV10", "program": "our DFT code", "energy_above_hull_meV_per_atom": 27, "magnetic_order": "none"}, "notes_on_the_results": {"notes": ["Part of La 5d lies far down, among the s bands, which pull its lower mark down to −9.5 eV, and can pull its centre too, which comes out at −3.27 eV, so neither is given as a value.", "Within 1.5 eV of the Fermi level the density of states, per eV and atom and averaged over about 0.1 eV, is highest (8.03) at the upper end of that range. Within 1.5 eV of the Fermi level it is lowest (0.034) at the lower end of that range."]}, "run_times": {"this_property": ["Our DFT code, r²SCAN+rVV10 single point with density of states, 2 runs (10 atoms, 9×9×9 k-mesh, 16×16×16 k-mesh for the density of states): 4.3 to 5.0 min each on 16 vCPUs (AMD EPYC).", "Of these, the runs added for the analysis of the shells (methods run: r²SCAN+rVV10) used 69 vCPU-minutes.", "Of these, the runs added for the analysis of the Fermi level (methods run: r²SCAN+rVV10) used 80 vCPU-minutes.", "A calculation may also rest on runs that weren't added for it."]}}